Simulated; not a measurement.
{"formula": "La2YZnS5", "space_group": "Cmc2_1", "property": "electric field gradients and quadrupole couplings", "method": {"name": "r²SCAN", "program": "dft", "known_error": "In our tests on 74 crystals, 83 quadrupole couplings of various elements lay typically 10% from the measured ones, and within 25% four times in five, though small ones can be far off."}, "notes": ["The gradients are for atoms at rest. Vzz is the tensor's principal value of largest size. A coupling is the size of eQVzz/h, for the isotope's tabulated quadrupole moment Q (Stone, IAEA, INDC(NDS)-0833, 2021). A site's number counts its element's sites in the structure's order."], "values": {"sites": {"La1": {"Vzz_1e21_V_per_m2": 3.07, "asymmetry": 0.06, "Vzz_axis": "at 48° to its shortest bond (to S)", "isotope": "139La", "quadrupole_coupling_size_MHz": 15.3, "highest_NQR_line_MHz": 3.28}, "La2": {"Vzz_1e21_V_per_m2": -8.86, "asymmetry": 0.53, "Vzz_axis": "along a", "isotope": "139La", "quadrupole_coupling_size_MHz": 44.1, "highest_NQR_line_MHz": 9.18}, "Y": {"Vzz_1e21_V_per_m2": -1.08, "asymmetry": 0.45}, "Zn": {"Vzz_1e21_V_per_m2": 6.56, "asymmetry": 0.11, "isotope": "67Zn", "quadrupole_coupling_size_MHz": 19.3, "highest_NQR_line_MHz": 5.79}, "S1": {"Vzz_1e21_V_per_m2": 5.75, "asymmetry": 0.7, "isotope": "33S", "quadrupole_coupling_size_MHz": 9.66, "highest_NQR_line_MHz": 5.21}, "S2": {"Vzz_1e21_V_per_m2": -1.42, "asymmetry": 0.03, "isotope": "33S", "quadrupole_coupling_size_MHz": 2.38, "highest_NQR_line_MHz": 1.19}, "S3": {"Vzz_1e21_V_per_m2": 3.34, "asymmetry": 0.2, "isotope": "33S", "quadrupole_coupling_size_MHz": 5.6, "highest_NQR_line_MHz": 2.82}, "S4": {"Vzz_1e21_V_per_m2": -2.43, "asymmetry": 0.55, "isotope": "33S", "quadrupole_coupling_size_MHz": 4.08, "highest_NQR_line_MHz": 2.14}, "S5": {"Vzz_1e21_V_per_m2": 3.03, "asymmetry": 0.19, "isotope": "33S", "quadrupole_coupling_size_MHz": 5.09, "highest_NQR_line_MHz": 2.56}}}, "structure": {"cell": {"a": 3.935, "b": 16.959, "c": 12.153}, "sites": [["La", "4a", 0, 0.1163, 0], ["La", "4a", 0, 0.1299, 0.3587], ["Y", "4a", 0, 0.1938, 0.6661], ["Zn", "4a", 0, 0.4533, 0.251], ["S", "4a", 0, 0.0329, 0.6534], ["S", "4a", 0, 0.2955, 0.0109], ["S", "4a", 0, 0.3161, 0.3249], ["S", "4a", 0, 0.3525, 0.6775], ["S", "4a", 0, 0.4928, 0.9219]], "relaxed_in": "r²SCAN", "starting_structure": "a calculated one from the Alexandria database"}, "ground_state": {"method": "r²SCAN", "program": "dft", "energy_above_hull_meV_per_atom": 61, "magnetic_order": "none"}, "notes_on_the_results": {"notes": ["At Y, Zn, S1, S2, S3, S4 and S5, a coarser mesh of k-points may change the gradient by up to a quarter, or by 0.04 × 10²¹ V/m² where it is small."]}, "run_times": {"this_property": ["r²SCAN single point with electric field gradients, 2 runs (18 atoms): 24 s (240 k-points) and 41 s (480 k-points) on 16 vCPUs (AMD EPYC)."]}}